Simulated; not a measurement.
{"formula": "SrPd2Sn", "space_group": "R-3m", "property": "relaxed structure and formation energy", "method": {"name": "r²SCAN", "program": "dft", "known_error": "On alloys and other crystals with few anions or none in our tests, it missed measured formation enthalpies by 0.05 eV per atom and volumes by 1.5% on average. Its competing phases and elements may have used any of our builds. Put on one zero, their energies agreed within 0.13 meV per atom in nine of ten, but about one magnetic run in fifty ended in another state."}, "notes": ["A learned potential took the relaxation's first steps, and DFT finished it. No distortion of lower symmetry was looked for, except any that an order of spins or orbitals brings, so the crystal may be unstable against one.", "The values with spin–orbit coupling rest on a further run, with no atom moved. All the others leave it out.", "The hull is built from a list of measured and predicted phases of these elements, in the same method. Most of those were relaxed by a learned potential and then loosely by DFT, which in a few left the potential's cell as it was.", "In our tests the cohesive energies of 22 transition metals missed by 0.4 eV per atom on average, and a compound carries its elements' errors in proportion.", "The states at the Fermi level are averaged over about 0.1 eV.", "The formation energy is relative to fcc Sr (ferromagnetic in r²SCAN, unlike the real metal; the moments lower that metal by about 8 meV per Sr atom), fcc Pd (ferromagnetic in r²SCAN, unlike the real metal; the moments lower that metal by about 10 meV per Pd atom) and grey Sn.", "r²SCAN puts grey tin, the reference for Sn, about 0.1 eV per atom too far below white tin, the metal (against the real difference in Mehl et al., arXiv:2010.07168). So a metal's formation energy can be about 0.1 eV too high for each Sn atom, as our fit to measured intermetallics also finds, with a wide scatter. That changes its energy above the hull only where elemental Sn is a competing phase."], "structure": {"cell": {"a": 4.605, "c": 15.717}, "sites": [["Sr", "3a", 0, 0, 0], ["Pd", "6c", 0, 0, 0.1972], ["Sn", "3b", 0, 0, 0.5]], "relaxed_in": "r²SCAN", "before_relaxation": {"source": "a calculated one from the Alexandria database", "space_group": "R-3m", "cell": {"a": 4.634, "c": 15.818}, "sites": [["Sr", "3a", 0, 0, 0], ["Pd", "6c", 0, 0, 0.1986], ["Sn", "3b", 0, 0, 0.5]]}}, "values": {"formation_energy_eV_per_atom": -0.734, "energy_above_hull_meV_per_atom": 11, "cohesive_energy_eV_per_atom": 4.05, "band_gap_eV": 0.0, "states_at_fermi_level_per_eV_per_atom": 0.5, "unenhanced_sommerfeld_coefficient_mJ_per_K2_per_mol_of_atoms": 1.19, "density_g_per_cm3": 7.24, "volume_Å3_per_atom": 24.05, "magnetic_order": "none", "formation_energy_with_spin_orbit_eV_per_atom": -0.73, "band_gap_with_spin_orbit_eV": 0.0, "states_at_fermi_level_with_spin_orbit_per_eV_per_atom": 0.5, "dimensions_of_bonding": 3, "is_polar": false, "nearest_neighbours_Å": {"Pd–Sn": 2.7, "Sr–Pd": 3.1}, "neighbours": {"Sr": "8 Pd (2 at 3.10 and 6 at 3.41 Å) and 6 Sn at 3.73 Å", "Pd": "3 Sn at 2.70 Å, 3 Pd at 2.83 Å and 4 Sr (1 at 3.10 and 3 at 3.41 Å)", "Sn": "6 Pd at 2.70 Å and 6 Sr at 3.73 Å [distorted icosahedron]"}, "lowest_mixture_of_other_formulas": [{"formula": "SrPd4Sn2", "space_group": "I4/mcm", "share_of_atoms": 0.5, "formation_energy_eV_per_atom": -0.678, "structure_is_by_analogy": true}, {"formula": "Sr4Pd4Sn3", "space_group": "C2/c", "share_of_atoms": 0.393, "formation_energy_eV_per_atom": -0.803, "structure_is_by_analogy": true}, {"formula": "SrPd2", "space_group": "Fd-3m", "share_of_atoms": 0.107, "formation_energy_eV_per_atom": -0.661, "structure_is_from": "the Materials Project"}], "energy_above_that_mixture_meV_per_atom": -8}, "notes_on_the_results": {"notes": ["The crystal lies 11 meV per atom above another structure of this formula, one from Alexandria in space group Pnma. That structure has a formation energy of −0.744 eV per atom and 22.7 Å³ per atom, and is listed with 16 atoms in its primitive cell. On its own mesh of k-points, that structure's gap is zero in r²SCAN.", "No lower state came from starting with parallel spins."]}, "run_times": {"relaxation_and_ground_state": ["The learned potential PET-MAD, first guess at the structure, which DFT may not use (4 atoms): 9 s on 4 vCPUs (AMD EPYC).", "r²SCAN single point, 4 runs (4 atoms): from 6 s (108 k-points, spin-polarised) to 9 s (432 k-points, spin-polarised, light settings) on 4 vCPUs (AMD EPYC), summing to 28 s.", "r²SCAN relaxation (4 atoms, 448 k-points, 5 steps): 11 s on 4 vCPUs (AMD EPYC).", "r²SCAN relaxation (4 atoms, 2,560 k-points, 5 steps): 12 s on 16 vCPUs (AMD EPYC).", "r²SCAN single point with band energies (4 atoms, 675 k-points, bands at 208 k-points): 16 s on 4 vCPUs (AMD EPYC).", "r²SCAN single point with density of states (4 atoms, 1,600 k-points): 25 s on 4 vCPUs (AMD EPYC).", "r²SCAN+SOC single point with density of states (4 atoms, 1,600 k-points): 16 s on 16 vCPUs (AMD EPYC).", "Together these used 13 vCPU-minutes."]}}